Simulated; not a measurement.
{"formula": "Mg6Pd2Pt", "space_group": "P-3m1", "property": "orbital make-up of the electronic states", "method": {"name": "r²SCAN, with Löwdin's projections of the states", "program": "our DFT code", "known_error": "In our tests on 61 crystals, our DFT code and VASP agreed within 0.05 eV on a centre and 1 point on a share nine times in ten, but another choice of orbitals often changes a share by 10 to 60% of itself, and typically moves a centre by 0.1 eV, or by 0.3 for an early metal's d and 0.7 for a metal's p."}, "notes": ["Our DFT code projects the states on free atoms' orbitals, made orthogonal by Löwdin's method, and our own script averages over energy, so counts and shares are approximate.", "A shell's centre is the mean energy of the middle 80% of its filled states, over all its element's atoms, and its marks are the means around their 10% and 90% points. Its count includes its share of the bonds, so a formally empty shell has one too.", "Energies are from the Fermi level, and states are counted down to −12 eV. A shell may have gaps between its marks, so its centre is a mean and needn't be a level. Weight in a distant band can pull a mark far out, and the centre too.", "Densities of states are of both spins, and are converged to about 5%, except beside narrow peaks and in dips. Those at the Fermi level are averaged over about 0.1 eV, so beside a steep edge they take in its tail.", "These states are calculated without spin–orbit coupling, which would split Pt 5d."], "caution": "Some of these results are doubtful; see the notes after them.", "values": {"filled_shells": {"Pd 4d": {"electrons_per_atom": 9.7, "centre_eV": -3.17, "lower_mark_eV": -4.1, "upper_mark_eV": -2.3}, "Pt 5d": {"electrons_per_atom": 9.5, "centre_eV": -3.29, "lower_mark_eV": -4.4, "upper_mark_eV": -2.2}}, "states_at_the_fermi_level_per_eV_per_atom": 0.34, "mean_states_per_eV_per_atom_in_ranges_from_the_fermi_level": {"−1.5 to 0 eV": 0.31, "−0.3 to 0 eV": 0.35, "0 to 0.3 eV": 0.33, "0 to 1.5 eV": 0.29}, "shares_at_the_fermi_level_percent": {"Pd 4d": 10, "Pt 5d": 7, "the rest": 83}, "states_at_the_fermi_level_per_eV_per_atom_of_its_element": {"Pd 4d": 0.15, "Pt 5d": 0.2}}, "structure": {"cell": {"a": 4.586, "c": 8.647}, "sites": [["Mg", "2c", 0, 0, 0.2987], ["Mg", "2d", "1/3", "2/3", 0.0864], ["Mg", "2d", "1/3", "2/3", 0.437], ["Pd", "2d", "1/3", "2/3", 0.7532], ["Pt", "1a", 0, 0, 0]], "relaxed_in": "r²SCAN", "starting_structure": "a calculated one from the Alexandria database"}, "ground_state": {"method": "r²SCAN", "program": "our DFT code", "energy_above_hull_meV_per_atom": 74, "magnetic_order": "none"}, "notes_on_the_results": {"notes": ["Within 1.5 eV of the Fermi level the density of states, per eV and atom and averaged over about 0.1 eV, is highest (0.36) at −0.25 eV. Within 1.5 eV of the Fermi level it is lowest (0.25) at −1.35 eV.", "The rest of the states lies in shells that aren't named, such as most elements' outer s, or in no orbital, as between the atoms. At the Fermi level it is so large that the named shells are a poor description. Most metals' empty p shells aren't projected on, so their neighbours' counts and shares take in part of that weight."]}, "run_times": {"this_property": ["Our DFT code, r²SCAN single point with density of states (9 atoms, 324 k-points, 2,312-point k-mesh for the density of states): 13 s on 16 vCPUs (AMD EPYC)."]}}